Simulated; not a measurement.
{"formula": "SrB2C2", "space_group": "I4/mcm", "property": "Seebeck coefficient against doping and temperature", "of": {"carriers": "electrons"}, "method": {"name": "Boltzmann equation at a constant relaxation time, on HSE06's bands with spin–orbit coupling", "program": "The DFT code and BoltzTraP2 26.3.1", "known_error": "In our tests on 16 doped crystals with gaps under 1 eV in r²SCAN, it missed 66 measured coefficients by 20 μV/K in the median, and nine in ten by under 70. Our tests had bands that were fitted to HSE06's levels at fewer k-points."}, "notes": ["Each mass is that of one parabolic band with as many electrons and the same conductivity or Seebeck coefficient. Those are of the electrons alone, and count the undoped crystal's own among them.", "The values without an axis are for grains of all orientations side by side.", "While one sign of carrier conducts, the coefficient depends on how the relaxation time changes with energy, and not on its length. The second set of values has scattering in proportion to the density of states, which in doped crystals missed measurements by more, nearly always falling short, and sometimes had the wrong sign.", "Doping only moves the Fermi level in the static crystal's bands, which is crude at 10²¹ per cm³. Phonon drag and polarons are left out, and whether the crystal can be so doped or so heated isn't calculated."], "caution": "Some of these results are doubtful; see the notes after them.", "values": {"net_doping_per_cm3": [1e+18, 1e+19, 1e+20, 1e+21], "seebeck_coefficient_microvolt_per_K": {"300 K": [-509, -312, -129, -34], "600 K": [-590, -394, -203, -69], "900 K": [-250, -437, -254, -104]}, "seebeck_coefficient_with_scattering_by_density_of_states_microvolt_per_K": {"300 K": [-482, -286, -107, -16], "600 K": [-558, -361, -170, -31], "900 K": [-412, -400, -210, -50]}, "seebeck_coefficient_by_axis_microvolt_per_K": {"a": {"300 K": [-506, -309, -126, -34], "600 K": [-587, -391, -200, -71], "900 K": [-220, -434, -253, -108]}, "c": {"300 K": [-517, -321, -138, -33], "600 K": [-602, -405, -212, -65], "900 K": [-353, -447, -259, -93]}}, "conductivity_over_relaxation_time_1e18_per_ohm_m_s": {"300 K": [0.039, 0.4, 4.1, 48], "600 K": [0.042, 0.42, 4.3, 48], "900 K": [0.089, 0.45, 4.5, 49]}, "conductivity_over_relaxation_time_by_axis_1e18_per_ohm_m_s": {"a": {"300 K": [0.046, 0.47, 4.8, 53], "600 K": [0.048, 0.48, 4.9, 54], "900 K": [0.1, 0.5, 5.0, 55]}, "c": {"300 K": [0.025, 0.25, 2.8, 38], "600 K": [0.029, 0.29, 3.1, 38], "900 K": [0.06, 0.33, 3.3, 37]}}, "undoped_seebeck_coefficient_microvolt_per_K": {"600 K": 116, "900 K": 50}, "undoped_seebeck_coefficient_with_scattering_by_density_of_states_microvolt_per_K": {"600 K": -231, "900 K": -243}, "undoped_seebeck_coefficient_by_axis_microvolt_per_K": {"a": {"600 K": 155, "900 K": 87}, "c": {"600 K": -41, "900 K": -94}}, "undoped_conductivity_over_relaxation_time_1e18_per_ohm_m_s": {"600 K": 0.0027, "900 K": 0.078}, "undoped_conductivity_over_relaxation_time_by_axis_1e18_per_ohm_m_s": {"a": {"600 K": 0.0032, "900 K": 0.094}, "c": {"600 K": 0.0016, "900 K": 0.048}}, "undoped_carriers_of_each_sign_per_cm3": {"600 K": 2.9e+16, "900 K": 8.8e+17}, "fermi_level_above_the_conduction_band_bottom_eV": {"300 K": [-0.09, -0.03, 0.06, 0.36], "600 K": [-0.23, -0.11, 0.03, 0.35], "900 K": [-0.35, -0.2, -0.01, 0.33]}, "conductivity_mass_in_electron_masses": {"300 K": [0.71, 0.71, 0.69, 0.58], "600 K": [0.67, 0.67, 0.66, 0.58], "900 K": [0.64, 0.64, 0.63, 0.58]}, "seebeck_mass_in_electron_masses": {"300 K": [1.1, 1.1, 1.1, 1.1], "600 K": [1.1, 1.1, 1.1, 1.2], "900 K": [1.1, 1.1, 1.1, 1.3]}, "highest_power_factor_over_relaxation_time_1e10_W_per_m_K2_s": {"300 K": 6.8, "600 K": 23, "900 K": 53}, "doping_at_that_power_factor_per_cm3": {"300 K": 9e+19, "600 K": 1e+21, "900 K": 1e+21}, "seebeck_coefficient_at_that_power_factor_microvolt_per_K": {"300 K": -137, "600 K": -69, "900 K": -104}, "with_a_coefficient_of_at_least_100_microvolt_per_K": {"highest_power_factor_over_relaxation_time_1e10_W_per_m_K2_s": {"600 K": 21}, "doping_at_that_power_factor_per_cm3": {"600 K": 4e+20}, "seebeck_coefficient_at_that_power_factor_microvolt_per_K": {"600 K": -101}}, "gap_of_these_bands_eV": 0.85}, "structure": {"cell": {"a": 5.395, "c": 8.146}, "sites": [["Sr", "4a", 0, 0, 0.25], ["B", "8h", 0.1396, 0.6396, 0], ["C", "8h", 0.3416, 0.8416, 0]], "relaxed_in": "r²SCAN", "starting_structure": "a calculated one, made by putting other elements into a structure from the Materials Project or the Crystallography Open Database and relaxing it with the learned potential PET-OMat"}, "ground_state": {"method": "r²SCAN", "program": "dft", "energy_above_hull_meV_per_atom": 0, "magnetic_order": "none"}, "notes_on_the_results": {"notes": ["HSE06's levels were calculated at every k-point. A rough fit to them, from r²SCAN's bands, served only to choose the first of those k-points.", "The bands have a gap of 0.85 eV, against a gap of 0.56 eV in r²SCAN with spin–orbit coupling.", "Within 0.3 eV of their bottom, the conduction bands have minima at the zone-boundary point k = (0, 0, 1) (one valley). Here k is in the reciprocal axes of the conventional cell. Valleys with a barrier of under 15 meV between them count as one. Where two bands cross, the interpolation can make the crossing look like a valley.", "The sums count the calculated bands' states within 1.2 eV of the band edges, with BoltzTraP2's limit on the Fermi function's argument (fd._FD_XMAX) set to 60. For the second set, our script finds the mean squared velocity at each energy in bins of 0.005 meV, on up to eight randomly shifted k-meshes.", "BoltzTraP2 interpolated the bands from 400 k-points that symmetry leaves distinct, and misses further points near the edges by about 1 meV. As a check, the sums were repeated with those further points in the interpolation, with other random shifts. That changes the given tables of Seebeck coefficients and conductivities by 1% or less, with a coefficient's size taken as at least 86 μV/K and at most 500.", "The undoped crystal's own electrons and holes change the coefficient by 10 μV/K or more up to 10¹⁹ per cm³ at 900 K, and the second set's often at heavier doping and lower temperature too. Those values hang on the gap, and on giving electrons and holes the same relaxation time.", "The undoped values hang on the gap, and the coefficient above all on the assumption that electrons and holes have the same relaxation time. At 600 and 900 K the two sets disagree even in its sign, so the bands alone don't settle it. At 600 K they hold only for a perfect crystal, since a real one's defects can outnumber so few carriers. At 300 K so few carriers cross the gap that they aren't given.", "The highest power factor is sought among the dopings of 10¹⁷ to 10²¹ per cm³ that give the coefficient the carriers' own sign, and leave the Fermi level within 0.5 eV of the gap. At 600 and 900 K it is still rising at one of those limits. At 600 K its coefficient is under 100 μV/K in size, so the carriers' own conduction of heat would leave a poor thermoelectric.", "The remaining notes are on the crystal's structure and ground state.", "At its size, the gap in r²SCAN is typically 20 to 40% too narrow, by our tests, and can be under half the real one."]}, "run_times": {"this_property": ["r²SCAN+SOC single point with band energies, 6 runs (10 atoms, 144 k-points): from 6 s (bands at 12 k-points) to 24 s (bands at 251 k-points) on 16 vCPUs (AMD EPYC), summing to 70 s.", "Gaussian-process model of a hybrid's correction to the bands, 4 runs: 2 s each on 4 vCPUs (AMD EPYC), summing to 8 s.", "HSE06+SOC single point with band energies, 3 runs (10 atoms, 75 k-points, light settings): from 30 s to 38 s (both of those: bands at 19 k-points) on 16 vCPUs (AMD EPYC), summing to 1.7 min.", "HSE06+SOC single point with band energies, 4 runs (10 atoms, 75 k-points, light settings): from 41 s (bands at 8 k-points) to 12 min (bands at 239 k-points) on 16 vCPUs (Intel Xeon), summing to 24 min.", "BoltzTraP2, band interpolation and Boltzmann transport, 2 runs (10 atoms, 6 bands): 11 s (440 irreducible k-points) and 19 s (400 irreducible k-points) on 4 vCPUs (Intel Xeon).", "BoltzTraP2, band interpolation and search for valleys (10 atoms, 6 bands, 400 irreducible k-points): 4 s on 4 vCPUs (Intel Xeon).", "Together these used 7.3 vCPU-hours."]}}